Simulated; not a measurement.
{"material": "perovskite SrTiO₃ with 6 Ba for Sr in 8 formula units, with its cations in a quasi-random order, stress-free", "wanted": "its permittivity, soft modes and gap, as a capacitor's dielectric", "series": ["perovskite SrTiO₃ with n times 1 Ba for Sr, with its cations in a quasi-random order, stress-free: the share changes", "perovskite SrTiO₃ with 6 M for Sr in 8 formula units, with its cations in a quasi-random order, stress-free: M changes", "perovskite SrMO₃ with 6 Ba for Sr in 8 formula units, with its cations in a quasi-random order, stress-free: M changes"], "method": "Plane-wave PAW DFT in VASP 6.6.1 (a patched build, r10), at 0 K and without spin, in a neutral periodic cell, Sr₂Ba₆Ti₈O₂₄. It has a cutoff of 600 eV, mostly the GW potentials, a correction for Pulay stress, and 8 k-points, moved a quarter of a step off Γ. Its cations' order is the one in that cell whose pair correlations are nearest to a random alloy's. The learned potential PET-MAD searched for distortions from 34 shaken starts, and PBEsol relaxed its lowest 3 minima and went on from the lowest. As the cell repeats, its remaining Sr atoms form endless rows of sites under 4 Å apart. Each functional relaxed the atoms and the lattice itself, and went on downhill wherever a vibration at Γ was unstable, alone or with a strain, whose stiffness was taken from the learned potential. So only distortions with this cell's period were tried. Force constants are by central differences: along all 117 directions in PBEsol, and along the soft and polar ones (12 in r²SCAN+rVV10 and 13 in the LDA) in the others, with PBEsol's between the rest. Optical permittivities and Born charges are by perturbation theory, which VASP doesn't have for meta-GGAs. So each permittivity that is labelled r²SCAN+rVV10 has that functional's structure and forces, but PBEsol's optical part and Born charges on that structure. For fields of 1 MV/cm, the atoms are relaxed at fixed strain under the field's forces on their zero-field Born charges, with the symmetry that the field leaves. Gaps are on a finer mesh through Γ. A hybrid's is for the r²SCAN+rVV10 structure, as PBEsol's gap there plus the hybrid's change from it on a coarse mesh. The dielectric-dependent hybrid is PBE0 with its share of exact exchange set to 1 over PBEsol's mean optical permittivity there.", "definitions": "Permittivities are relative and at fixed strain, for one domain with classical ions at 0 K, and have no part from moving walls, hopping defects or carriers. a, b and c are the conventional axes of the ideal perovskite structure, as this cell deforms them. Where it shears them, values along a, b and c are along the three perpendicular directions that lie nearest to them. A mean is a third of the trace. A numerical range is for every force constant being 0.1 eV/Å² stiffer or softer, and a permittivity is given as over a value where a direction that carries a dipole is too flat to resolve. The permittivity between two fields is the change in electric displacement over the change in field, each applied to the relaxed cell. An axis's soft mode is the lowest transverse vibration that gives at least a tenth of the ions' permittivity along it, or else the one that gives most. Where several give about a tenth, a slight change in the forces can change which that is. A negative frequency is an imaginary one. A polar distortion is one that allows a polarisation which the ions on their ideal sites wouldn't, and may be only a dopant's off-centring. Shifts are from the nearest ideal sites, less the anions' mean shift. Their polarisation has no part from the electrons, and includes that of the atoms that move around a dopant or vacancy, which isn't ferroelectricity. Space groups hold within 0.012 Å, and coordinations are Hoppe's effective ones. A cell's framework is the bonds of the cations on Ti's sites, up to 1.3 times each one's mean length. The cell counts as its phase while it keeps most of the ideal framework's bonds, gains few others, and keeps roughly its shape, so it may be tilted, distorted, or rebuilt around a dopant.", "known_errors": ["Against measurements, where the first method is judged by marks that were set beforehand. In these checks alone, a cell with any polar distortion counts as having a 1/ε of 0, since none of the measured crystals is ferroelectric.", "1/ε of titanates and KTaO₃ at room temperature, in r²SCAN+rVV10, PBEsol and the LDA: 5 values are off by a mean 46%, 61% and 32%, or with signs −43%, −61% and −12% (mark 20%). That misses. Scored again afterwards, with each polar cell's own permittivity: 5 values are off by a mean 36%, 42% and 32%, or with signs −33%, −41% and −12%.", "1/ε of rutile, titanates and BaZrO₃ under 50 K, in r²SCAN+rVV10, PBEsol and the LDA: 6 values are off by a mean 32%, 49% and 31%, or with signs −27%, −49% and −2.7% (mark 20%). That misses.", "1/ε between undoped oxides or their axes, in r²SCAN+rVV10, PBEsol and the LDA: 20 changes are off by 23%, 24% and 26% of their mean size (mark 50%); the sign is right in 20, 20 and 20 of 20 (mark 80%). That passes. Scored again afterwards, with each polar cell's own permittivity: 20 changes are off by 24%, 26% and 26% of their mean size; the sign is right in 20, 19 and 20 of 20.", "1/ε with doping or alloying, in rutile, perovskites and MgO, where Al in rutile has only a sign, in r²SCAN+rVV10, PBEsol and the LDA: 7 changes are off by 132%, 122% and 136% of their mean size (mark 50%); the sign is right in 8, 5 and 7 of 10 (mark 80%). That misses. Scored again afterwards, with each polar cell's own permittivity: 7 changes are off by 62%, 72% and 63% of their mean size; the sign is right in 8, 6 and 7 of 10.", "Whether a crystal, alloy or strained film is ferroelectric when cold, in r²SCAN+rVV10, PBEsol and the LDA: it's right in 17, 15 and 17 of 19 (mark 80%). That passes.", "SrTiO₃'s permittivity between ±1 MV/cm at room temperature, from a fit that is probably extrapolated, and which of two directions in rutile a field lowers more, in r²SCAN+rVV10, PBEsol and the LDA: 1 value is off by 39%, 54% and 17%, or with signs 39%, 54% and 17% (mark 30%); the sign is right in 1, 1 and 1 of 1 (mark 100%). That misses.", "Undoped oxides' soft modes at room temperature, in r²SCAN+rVV10, PBEsol and the LDA: 11 values are off by a mean 17%, 27% and 15%, or with signs −14%, −27% and −9% (mark 15%). That misses.", "Undoped oxides' lattice constants at room temperature, in r²SCAN+rVV10, PBEsol and the LDA: 12 values are off by a mean 0.2%, 0.3% and 1.2%, or with signs −0.2%, −0.3% and −1.2% (mark 0.5%). That passes.", "Undoped oxides' optical permittivity, which for the first method is PBEsol's on its structure, in r²SCAN+rVV10, PBEsol and the LDA: 7 values are off by a mean 15%, 16% and 15%, or with signs 15%, 16% and 15% (mark 10%). That misses.", "Undoped oxides' gaps, mostly optical ones, in HSE06, the dielectric-dependent hybrid, r²SCAN+rVV10, PBEsol and the LDA: 18 values are off by a mean 8%, 6%, 29%, 42% and 40%, or with signs −2.6%, 3.0%, −29%, −42% and −40% (mark 10%); 11 changes are off by 38%, 20%, 38%, 48% and 43% of their mean size (mark 50%); the sign is right in 10, 11, 10, 9 and 10 of 11 (mark 80%). That passes.", "Undoped SrTiO₃ is slightly ferroelectric here in r²SCAN+rVV10 and PBEsol, but not in the LDA, so a change that undoes this can raise its permittivity. The real crystal isn't polar even when cold, because of its ions' quantum motion, which is left out here.", "A ferroelectric cell's permittivity is that of one frozen domain. So a dopant or strain that makes it more polar can lower it here, and yet raise it at room temperature, by bringing the Curie point nearer. No such permittivity has a check against measurements.", "A finer k-mesh moved a soft mode's force constant by up to 0.1 eV/Å² in rutile, anatase and SrTiO₃, which is about 3% of a permittivity of 100, and 30% of one of 1,000. Equivalent axes can differ by as much. Four cases were repeated whole on finer meshes, which moved their gaps by under 1%.", "In the first 63 repeats in Quantum ESPRESSO, with other potentials, PBEsol's 1/ε differed by a median 3%. Soft crystals differed more: KTaO₃'s permittivity was about 330 here and 2,500 there, and BaO's 109 and 75.", "A doped cell is one arrangement, and not an average over them. So the arrangement, and the cell's shape, can decide the sign of a change, and of a trend with the share.", "The learned potential slightly favours polar forms. Of the first 135 cells that were searched again from another seed, two ended lower, by 1 and 4 meV per formula unit. "], "doubts": ["Some of these results are doubtful; see the notes after them."], "static_permittivity_along_a_b_c": {"r²SCAN+rVV10": [64.9, 64.9, 78.3], "PBEsol": [73.4, 73.4, 86.0], "LDA": [126, 126, 199]}, "mean_static_permittivity": {"r²SCAN+rVV10": 69.4, "PBEsol": 77.6, "LDA": 150}, "principal_static_permittivities": {"r²SCAN+rVV10": [39.8, 78.6, 89.7], "PBEsol": [45.6, 88.5, 98.7], "LDA": [81.1, 152, 218]}, "optical_permittivity_along_a_b_c": {"PBEsol on the r²SCAN+rVV10 structure": [6.01, 6.01, 6.08], "PBEsol": [6.05, 6.05, 6.11], "LDA": [6.31, 6.31, 6.4]}, "along c (the most polarisable axis in PBEsol)": {"static_permittivity's_numerical_range": {"r²SCAN+rVV10": [75.9, 80.8], "PBEsol": [83.1, 89.1], "LDA": [185, 215]}, "permittivity_between_fields_of_±1_MV_per_cm": {"r²SCAN+rVV10": 270, "PBEsol": 275, "LDA": 245}, "polarisation_gained_in_each_field_uC_per_cm2": {"r²SCAN+rVV10": [42.37, 5.3], "PBEsol": [42.8, 5.7], "LDA": [34.41, 8.81]}, "energy_stored_in_each_field_J_per_cm3": {"r²SCAN+rVV10": [4.38, 2.49], "PBEsol": [3.64, 2.62], "LDA": [3.05, 3.63]}}, "soft_mode_along_a_b_c_per_cm": {"r²SCAN+rVV10": [165, 165, 163], "PBEsol": [153, 153, 152], "LDA": [105, 105, 93]}, "its_share_of_the_ions'_permittivity": {"r²SCAN+rVV10": [0.18, 0.18, 0.44], "PBEsol": [0.21, 0.21, 0.33], "LDA": [0.14, 0.14, 0.4]}, "the_cell's_lowest_and_highest_optical_vibration_per_cm": {"PBEsol": [95, 784]}, "gap_eV": {"r²SCAN+rVV10": 2.62, "PBEsol": 2.21, "LDA": 2.02, "HSE06": 3.73, "dielectric-dependent hybrid": 3.72}, "dielectric-dependent_hybrid's_share_of_exact_exchange": 0.166, "space_group": {"r²SCAN+rVV10": "Cm, with a polar distortion", "PBEsol": "Cm, with a polar distortion", "LDA": "Cm, with a polar distortion"}, "a_b_c_A": {"r²SCAN+rVV10": [3.98, 3.98, 3.973], "PBEsol": [3.967, 3.967, 3.962], "LDA": [3.926, 3.926, 3.92]}, "angles_deg": {"r²SCAN+rVV10": [89.9, 89.9, 89.9], "PBEsol": [89.9, 89.9, 89.9], "LDA": [89.9, 89.9, 89.9]}, "volume_per_formula_unit_A3": {"r²SCAN+rVV10": 62.93, "PBEsol": 62.35, "LDA": 60.43}, "mean_polar_shift_of_Ti_along_a_b_c_A": {"r²SCAN+rVV10": [-0.095, -0.095, -0.086], "PBEsol": [-0.092, -0.092, -0.085], "LDA": [-0.067, -0.067, -0.055]}, "polarisation_of_the_ions'_shifts_by_formal_charges_uC_per_cm2": {"r²SCAN+rVV10": 21.1, "PBEsol": 21.0, "LDA": 15.2}, "mean_angle_at_the_anions_that_join_octahedra_deg": {"r²SCAN+rVV10": 173.0, "PBEsol": 173.1, "LDA": 175.0}, "what_explains_them_in_r²SCAN+rVV10": {"by_element": {"Ba": {"mean_bond_A": 2.822, "shortest_bond_A": 2.755, "coordination": 11.9, "largest_shift_A": 0.09, "mean_PBEsol_born_charge_along_a_b_c_e": [2.78, 2.78, 2.79]}, "Sr": {"mean_bond_A": 2.767, "shortest_bond_A": 2.677, "coordination": 11.8, "largest_shift_A": 0.12, "mean_PBEsol_born_charge_along_a_b_c_e": [2.61, 2.61, 2.57]}, "Ti": {"mean_bond_A": 1.955, "shortest_bond_A": 1.869, "coordination": 5.4, "largest_shift_A": 0.19, "mean_PBEsol_born_charge_along_a_b_c_e": [6.4, 6.4, 6.51]}, "O": {"largest_shift_A": 0.05, "mean_PBEsol_born_charge_along_a_b_c_e": [-3.05, -3.05, -3.08]}}, "framework's_bonds": {"ideal": 48, "lost": 0, "new": 0}, "valence_edge": {"over_the_mean_potential_at_the_oxygen_cores_eV": 122.09, "elements'_shares": {"O": 0.99}}, "conduction_edge": {"over_the_mean_potential_at_the_oxygen_cores_eV": 124.71, "elements'_shares": {"Ti": 0.9, "O": 0.08}}}, "changes": {"from": "perovskite SrTiO₃, stress-free", "1000 over the mean static permittivity": {"r²SCAN+rVV10": 12.9, "PBEsol": 9.8, "LDA": 5.2, "methods_agree_on_the_sign": "yes"}, "the permittivity between fields of ±1 MV/cm along the most polarisable axis": {"r²SCAN+rVV10": 31.0, "PBEsol": 8.0, "LDA": 50.0, "methods_agree_on_the_sign": "yes"}, "the gap, in eV": {"r²SCAN+rVV10": 0.24, "PBEsol": 0.09, "LDA": 0.04, "HSE06": 0.24, "dielectric-dependent hybrid": 0.3, "methods_agree_on_the_sign": "yes"}}, "r²SCAN+rVV10_structure": {"cell_A": [[7.96, 0.01, 0.009], [0.01, 7.96, 0.009], [0.009, 0.009, 7.946]], "fractional_positions": {"Ba": "0.9971 0.9971 0.9976; 0.9971 0.9971 0.4976; 0.9974 0.4976 0.9977; 0.9974 0.4976 0.4977; 0.4976 0.9974 0.9977; 0.4976 0.9974 0.4977", "Sr": "0.4949 0.4949 0.9952; 0.4949 0.4949 0.4952", "Ti": "0.2441 0.2441 0.2424; 0.2441 0.2441 0.7424; 0.2450 0.7392 0.2425; 0.2450 0.7392 0.7425; 0.7392 0.2450 0.2425; 0.7392 0.2450 0.7425; 0.7391 0.7391 0.2431; 0.7391 0.7391 0.7431", "O": "0.2575 0.2575 0.0050; 0.0065 0.2541 0.2519; 0.2541 0.0065 0.2519; 0.2575 0.2575 0.5050; 0.0065 0.2541 0.7519; 0.2541 0.0065 0.7519; 0.2569 0.7481 0.0050; 0.0068 0.7502 0.2520; 0.2592 0.5046 0.2532; 0.2569 0.7481 0.5050; 0.0068 0.7502 0.7520; 0.2592 0.5046 0.7532; 0.7481 0.2569 0.0050; 0.5046 0.2592 0.2532; 0.7502 0.0068 0.2520; 0.7481 0.2569 0.5050; 0.5046 0.2592 0.7532; 0.7502 0.0068 0.7520; 0.7492 0.7492 0.0051; 0.5046 0.7478 0.2534; 0.7478 0.5046 0.2534; 0.7492 0.7492 0.5051; 0.5046 0.7478 0.7534; 0.7478 0.5046 0.7534"}}, "notes_on_the_results": {"doubts": ["The functionals differ more than twofold on the static permittivity along c (the most polarisable axis in PBEsol).", "In r²SCAN+rVV10, PBEsol and the LDA a field of 1 MV/cm seems to switch the cell to another polarisation or form, which may even lie slightly lower, so the permittivity between the fields includes that jump, and may not be reversible.", "In r²SCAN+rVV10, PBEsol and the LDA the cell is polar, so its permittivity may be a frozen ferroelectric's, and far from that at room temperature."]}, "run_times": ["a search with the learned potential PET-MAD, 3 runs (20 to 40 atoms): 81 to 236 s each on 16 vCPUs (AMD EPYC).", "PBEsol relaxation in VASP, 6 runs (40 atoms): 361 to 2,093 s each on 32 vCPUs (AMD EPYC).", "PBEsol forces on displaced atoms in VASP, 4 runs (40 atoms): 1,183 to 2,685 s each on 32 vCPUs (AMD EPYC, Intel Xeon).", "r²SCAN+rVV10 relaxation in VASP (40 atoms): 1,710 s on 32 vCPUs (AMD EPYC).", "PBEsol permittivity and Born charges by perturbation theory in VASP, 2 runs (40 atoms): 2,138 to 2,639 s each on 32 vCPUs (AMD EPYC).", "r²SCAN+rVV10 forces on displaced atoms in VASP, 4 runs (40 atoms): 795 to 1,291 s each on 32 vCPUs (AMD EPYC, Intel Xeon).", "r²SCAN+rVV10 relaxation under constant forces in VASP, 5 runs (40 atoms): 973 to 1,634 s each on 32 vCPUs (AMD EPYC, Intel Xeon).", "r²SCAN+rVV10 levels on a fine mesh in VASP (40 atoms): 850 s on 32 vCPUs (AMD EPYC).", "PBEsol relaxation under constant forces in VASP, 3 runs (40 atoms): 443 to 1,310 s each on 32 vCPUs (AMD EPYC).", "PBEsol levels on a fine mesh in VASP, 2 runs (40 atoms): 412 to 735 s each on 32 vCPUs (AMD EPYC, Intel Xeon).", "LDA relaxation in VASP (40 atoms): 980 s on 32 vCPUs (AMD EPYC).", "LDA forces on displaced atoms in VASP, 2 runs (40 atoms): 285 to 1,323 s each on 32 vCPUs (AMD EPYC).", "LDA permittivity and Born charges by perturbation theory in VASP (40 atoms): 2,191 s on 32 vCPUs (Intel Xeon).", "LDA relaxation under constant forces in VASP, 2 runs (40 atoms): 331 to 932 s each on 32 vCPUs (AMD EPYC).", "LDA levels on a fine mesh in VASP (40 atoms): 637 s on 32 vCPUs (AMD EPYC).", "HSE06 single point in VASP, 3 runs (20 to 40 atoms): 371 to 1,172 s each on 32 vCPUs (AMD EPYC).", "dielectric-dependent hybrid single point in VASP (40 atoms): 1,002 s on 32 vCPUs (AMD EPYC).", "PBEsol relaxation in VASP, 6 runs (20 atoms): 125 to 316 s each on 16 vCPUs (AMD EPYC, Intel Xeon).", "PBEsol forces on displaced atoms in VASP, 4 runs (20 atoms): 767 to 1,289 s each on 16 vCPUs (AMD EPYC).", "r²SCAN+rVV10 relaxation in VASP, 3 runs (20 atoms): 293 to 1,237 s each on 16 vCPUs (AMD EPYC).", "PBEsol permittivity and Born charges by perturbation theory in VASP, 2 runs (20 atoms): 1,120 to 1,308 s each on 16 vCPUs (AMD EPYC, Intel Xeon).", "r²SCAN+rVV10 forces on displaced atoms in VASP, 5 runs (20 atoms): 593 to 859 s each on 16 vCPUs (AMD EPYC).", "LDA relaxation in VASP, 2 runs (20 atoms): 174 to 856 s each on 16 vCPUs (AMD EPYC, Intel Xeon).", "LDA forces on displaced atoms in VASP, 3 runs (20 atoms): 135 to 547 s each on 16 vCPUs (AMD EPYC).", "PBEsol levels on a fine mesh in VASP, 2 runs (20 atoms): 176 to 291 s each on 16 vCPUs (AMD EPYC)."]}